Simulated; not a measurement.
{"formula": "Lu4Ni13C4", "space_group": "Cmmm", "property": "optical response and colour of a metal", "method": {"name": "r²SCAN", "program": "dft", "known_error": "In our tests on 21 metals, its reflectance near 633 nm missed the measured one by 4 percentage points in the median, but by 19 to 28 in copper, TiN and AuAl₂, and in an earlier test by 38 in VN."}, "notes": ["The spectrum is that of independent particles, without local fields or spin–orbit coupling. The free electrons' damping isn't calculated, but taken as 0.1 eV. The transitions between bands are smeared by 0.1 eV, and their lifetimes, which would smooth peaks and dips, are left out.", "A reflectance is a flat surface's at normal incidence, and the colour is that of its mirror reflection in daylight. They and ε are means over polarisations. The film is free-standing and has that mean ε, and the sunlight is AM1.5G. The sphere is far smaller than the wavelength, and a value for a range is a mean over photon energy.", "The lowest plasmon is taken as the first energy at which ε₁ rises through zero with an ε₂ under 2, or under 5 if that zero is sharp. The strongest peak of energy loss can lie far higher. Over 8 eV ε₁ often grazes zero, so the plasmon can be many eV wide, and another zero could have counted. Its energy hasn't been tested against measurement."], "structure": {"cell": {"a": 11.557, "b": 11.822, "c": 3.788}, "sites": [["Lu", "4g", 0.1517, 0, 0], ["Lu", "4i", 0, 0.313, 0], ["Ni", "2c", 0.5, 0, 0.5], ["Ni", "4e", 0.25, 0.25, 0], ["Ni", "4g", 0.3765, 0, 0], ["Ni", "8q", 0.1071, 0.1777, 0.5], ["Ni", "8q", 0.1829, 0.3921, 0.5], ["C", "4f", 0.25, 0.25, 0.5], ["C", "4j", 0, 0.0574, 0.5]], "relaxed_in": "r²SCAN", "starting_structure": "a calculated one from the Materials Project"}, "values": {"unscreened_plasma_energy_of_free_electrons_eV": 2.19, "least_unscreened_plasma_energy_over_polarisations_eV": 1.96, "polarisation_of_plasmon_and_onset": "along b", "lowest_plasmon_eV": 13.72, "interband_onset_eV": null, "reflectance_percent": {"450 nm": 48, "550 nm": 53, "633 nm": 53, "650 nm": 54}, "permittivity_at_633_nm": {"ε1": -0.71, "ε2": 19}, "interband_ε2": {"0.5 eV": 72, "0.75 eV": 51, "1 eV": 35, "1.25 eV": 27, "1.5 eV": 23, "2 eV": 19, "3 eV": 11, "5 eV": 7.2}, "plasmonic_quality_−ε1/ε2_at_633_nm": 0.04, "colour_CIELAB": {"L*": 77, "a*": 1, "b*": 4, "C*": 4}, "sunlight_absorbed_by_an_opaque_piece_percent": 43, "daylight_through_a_10_nm_film_percent": 27, "width_of_hyperbolic_range_eV": 0.0, "absorption_of_a_small_sphere_in_water_um2_per_um3": {"400 to 700 nm": 18, "700 to 1350 nm": 5.7}, "mean_interband_ε2_from_800_to_2500_nm": 39}, "ground_state": {"method": "r²SCAN", "program": "dft", "energy_above_hull_meV_per_atom": 0, "magnetic_order": "none"}, "notes_on_the_results": {"notes": ["The free electrons' plasma energy is 2.19 eV (2.1 along a, 2.5 along b and 2.0 along c). The plasmon is given for light polarised along b, where the crystal conducts best. That polarisation's ε₁ first rises through zero at 0.98 eV, but with an ε₂ of 29 that is too damped to count as a plasmon. The lowest zero that is sharp, or has little loss, is the plasmon at 13.72 eV.", "For light polarised along b, the ε₂ of the transitions between bands is already over 1 at 0.3 eV, the lowest energy that is looked at, so no onset is given. A clear window, in which it stays under 1 just above the plasmon, is looked for only where the plasmon lies under 5 eV.", "At 633 nm, by axis, ε is −0.61 + 17i along a, −3.0 + 22i along b and 1.4 + 18i along c. Depending on the polarisation, it reflects 52% along a, 58% along b and 51% along c, a contrast of 7 points.", "The absorption of a small sphere of it in water has no strong, clear peak between 0.5 and 5 eV, but rises to 53 μm² per μm³ by 5 eV. The sphere's plasmon needs ε₁ near −3.5 and a small ε₂.", "From 5.63 eV to 7.56 eV, ε₁ is negative for one polarisation and positive for another, and that is the widest of several such stretches. But to count as hyperbolic it has to be larger in size than ε₂ in both, and no such range is 0.05 eV wide. Within that stretch it comes nearest at 6.04 eV, where ε is 0.80 + 6.6i along a, 0.82 + 6.9i along b and −0.45 + 5.8i along c."]}, "run_times": {"this_property": ["r²SCAN single point with independent-particle optics (21 atoms, 224 k-points, 112-point k-mesh for the optics, 344 bands, k·p interpolation between the k-points): 1.8 min on 16 vCPUs (AMD EPYC)."]}}